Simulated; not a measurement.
{"formula": "La8ZnGa2", "space_group": "C2/m", "property": "relaxed structure and formation energy", "method": {"name": "r²SCAN", "program": "dft", "known_error": "On alloys and other crystals with few anions or none in our tests, it missed measured formation enthalpies by 0.05 eV per atom and volumes by 1.5% on average. Its competing phases and elements may have used any of our builds. Put on one zero, their energies agreed within 0.13 meV per atom in nine of ten, but about one magnetic run in fifty ended in another state."}, "notes": ["The hull is built from a list of measured and predicted phases of these elements, in the same method. Most of those were relaxed by a learned potential and then loosely by DFT, which in a few left the potential's cell as it was.", "The states at the Fermi level are averaged over about 0.1 eV.", "A label such as La1 counts that element's sites, in the structure's order.", "The formation energy is relative to double hcp La, hcp Zn and α-Ga.", "Our list of phases has no other structure of this formula, so none was compared."], "values": {"formation_energy_eV_per_atom": -0.315, "energy_above_hull_meV_per_atom": 28, "cohesive_energy_eV_per_atom": 3.82, "band_gap_eV": 0.0, "states_at_fermi_level_per_eV_per_atom": 0.95, "unenhanced_sommerfeld_coefficient_mJ_per_K2_per_mol_of_atoms": 2.24, "density_g_per_cm3": 6.45, "volume_Å3_per_atom": 30.81, "magnetic_order": "none", "dimensions_of_bonding": 3, "is_polar": false, "nearest_neighbours_Å": {"La–Zn": 3.12, "La–Ga": 3.14}, "neighbours": {"La1": "1 Zn at 3.22 Å, 2 Ga at 3.30 Å and 9 La at 3.33 to 3.95 Å", "La2": "3 Ga (1 at 3.18 and 2 at 3.22 Å), 1 Zn at 3.20 Å and 6 La at 3.46 to 3.81 Å", "La3": "3 Ga (1 at 3.14 and 2 at 3.53 Å) and 9 La at 3.46 to 4.03 Å", "La4": "2 Zn at 3.12 Å, 1 Ga at 3.27 Å and 9 La at 3.33 to 4.03 Å", "Zn": "8 La (4 at 3.12, 2 at 3.20 and 2 at 3.22 Å) [distorted cube]", "Ga": "9 La at 3.14 to 3.53 Å"}, "lowest_mixture_of_other_formulas": [{"formula": "La3Ga", "space_group": "P2_1/c", "share_of_atoms": 0.727, "formation_energy_eV_per_atom": -0.38, "structure_is_from": "our own calculations"}, {"formula": "La2Zn", "space_group": "I4/mmm", "share_of_atoms": 0.273, "formation_energy_eV_per_atom": -0.242, "structure_is_by_analogy": true}], "energy_above_that_mixture_meV_per_atom": 28}, "structure": {"cell": {"a": 19.282, "b": 5.15, "c": 7.217, "beta": 108.94}, "sites": [["La", "4i", 0.0875, 0, 0.4635], ["La", "4i", 0.1628, 0, 0.9762], ["La", "4i", 0.296, 0, 0.6843], ["La", "4i", 0.4871, 0, 0.2309], ["Zn", "2a", 0, 0, 0], ["Ga", "4i", 0.3245, 0, 0.2794]], "relaxed_in": "r²SCAN", "before_relaxation": {"source": "a calculated one from the Alexandria database", "space_group": "C2/m", "cell": {"a": 18.728, "b": 5.092, "c": 7.508, "beta": 109.39}, "sites": [["La", "4i", 0.0878, 0, 0.4562], ["La", "4i", 0.1648, 0, 0.9648], ["La", "4i", 0.2963, 0, 0.6941], ["La", "4i", 0.4859, 0, 0.2372], ["Zn", "2a", 0, 0, 0], ["Ga", "4i", 0.3226, 0, 0.2988]]}}, "notes_on_the_results": {"notes": ["DFT reaches this structure both by itself and after a learned potential has taken the relaxation's first steps. No distortion of lower symmetry was looked for, except any that an order of spins or orbitals brings, so the crystal may be unstable against one.", "No lower state came from starting with parallel or opposed spins."]}, "run_times": {"relaxation_and_ground_state": ["The learned potential PET-MAD, first guess at the structure, which DFT may not use (11 atoms): 13 s on 4 vCPUs (AMD EPYC).", "r²SCAN single point, 4 runs (11 atoms): from 21 s (120 k-points, light settings) to 43 s (36 k-points, spin-polarised) on 4 vCPUs (AMD EPYC), summing to 2.1 min.", "r²SCAN single point, 17 runs: from 21 s to 35 s (both of those: 11 atoms, 120 k-points, spin-polarised, light settings) on 16 vCPUs, summing to 7.4 min.", "r²SCAN relaxation, 4 runs (11 atoms): from 37 s (120 k-points, 11 steps) to 77 s (48 k-points, spin-polarised, 11 steps) on 16 vCPUs (AMD EPYC), summing to 3.7 min.", "r²SCAN single point with band energies (11 atoms, 144 k-points, bands at 216 k-points): 24 s on 16 vCPUs (AMD EPYC).", "Together these used 3.2 vCPU-hours."]}}